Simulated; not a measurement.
{"material": "amorphous SiO₂/largely crystalline HfO₂ with an oxide layer of Ta, at 10.9×10¹⁴ cations/cm²", "family": "thinner and thicker dipole layers between amorphous silica and largely crystalline hafnia", "design": {"dopant": "Ta", "codopant": null, "share": 50, "cations": 12}, "added_cations_1e14_per_cm2": {"Ta": 10.88}, "method": "Learned potentials made this structure. NEP89 quenched the two films, and PET-MAD relaxed them, and then, with every mass set to 25 u, melted the middle of the stack at 5000 K, held it at 3200 K for 4.5 ps, cooled it to 1400 K in 9 ps and then to 100 K, and relaxed it. r²SCAN at 500 eV (PAW, Γ point, dipole correction) then relaxed it for up to 12 steps, towards 0.12 eV/Å. Atoms tagged 0 stayed where the potentials put them, and those tagged 2 moved as one body. The undoped stacks' and crystalline oxides' values were calculated beforehand in the DFT code, with the same PAW files. A threshold shift is the vacuum step of a blank, which is the same stack with a layer of HfO₂, less this stack's. The blank's layer has as many cations as this one. What HSE06 adds to the blank is taken from a blank with eight. No cell was tested for whether bonds still join the silica to the hafnia.", "check_against_measurements": "At this dose the method failed its check. With La, Al and Y, mean shifts from the blank were 0.37 V off, where predicting no shift gives 0.29, though the three came out in the measured order. From the stack with no layer, which wasn't the check's zero, they were 0.20 V off. The measured values were interpolated or scaled from other doses, and the other elements and quantities are unchecked at this one. Measured with Ta alone, in other stacks: about +0.1 V from a cap of unknown dose (Sato et al., VLSI Symposium 2008).", "limits": "There is no silicon channel, gate metal or fixed charge, and the layer was put at the interface by hand. The potentials have no explicit long-range electrostatics. PET-MAD's energies favour large dipoles more than r²SCAN's do, so it probably exaggerates differences between layers. The slab's free faces can set its gap. The melt's height is fixed by an assumed volume for each oxide, which the added thickness mostly repeats.", "note": "This is one small glass. Its step scatters from glass to glass by 0.6 to 1.2 V, depending on the layer, so only the mean of many is a prediction. A state's shares are as the DFT code divides it among the atoms, and another division would give other shares.", "zero_of_the_shifts": "The blank only adds HfO₂ to HfO₂, which should shift nothing, yet its vacuum step lies 0.41 ± 0.05 V from that of the stack with no layer, for an unknown cause. So the zero of these shifts is unsure by about that much, and those from the blank were mostly more negative than the measured ones. This layer's mean shift is negative from the blank and positive from the stack with no layer, so the calculation doesn't show which way it moves a threshold.", "threshold_shift_of_all_cells_V": {"mean": -0.365, "standard_error": 0.061, "cells": 128, "mean_from_the_stack_with_no_layer": 0.045}, "r2SCAN": {"vacuum_step_hafnia_less_silica_eV": -1.123, "slab_gap_eV": 3.55, "highest_filled_state_shares": {"O": 0.95, "Si": 0.0, "Hf": 0.05, "Ta": 0.0}, "lowest_empty_state_shares": {"O": 0.37, "Si": 0.01, "Hf": 0.01, "Ta": 0.61}, "threshold_shift_V": -1.424, "largest_force_left_eV_per_angstrom": 0.089, "dopants": {"Ta": {"effective_coordination_number": 4.96, "oxygen_bond_angstrom": 1.932, "share_of_its_oxygens_on_Si": 0.3, "share_of_its_oxygens_on_Hf": 0.25}}, "Si_O_Si_bridges": 41, "oxygens_on_one_Si": 14, "O_O_bonds": 0}, "structure_from_the_learned_potentials": {"cell_angstrom": [10.5, 10.5, 31.0], "elements": "O O Si O O O O Si Si O O Si O O O Si O O Si Si Si O O Si O O O Si O O Si Si O O O O O Si Si O O O Si Si O O Si O O Si O O O O O O O O O Si O Si Si O O O O Si Si O O Si Hf O O O Hf Hf O O O Hf O Hf O Hf Hf O O Hf Hf O O O O Hf O O O O Hf Hf O Hf Hf O O O O O O O O O Hf Hf Hf Hf O O O O O Hf O O Hf O O O O Hf O O O Hf Hf O O O Hf O O O O Ta Ta O Ta O O Ta Ta Ta O O O O O O Ta O O O O O O O Ta O O O Ta O O Ta O O O O Ta Ta O O O O", "tags": "100010111010110001101101111100110011101101010001000101011110010100001000112212121111212222222122211212122112112211121222122111111112122211221221111111111111111111111111111111111111111111", "positions_angstrom": [[0.105, 10.055, 10.783], [0.514, 7.755, 7.85], [7.578, 5.099, 5.889], [5.448, 2.96, 7.243], [2.164, 7.217, 15.517], [6.96, 9.418, 5.672], [5.156, 7.693, 19.797], [4.222, 7.653, 18.436], [2.611, 0.564, 9.304], [1.35, 4.02, 5.305], [0.284, 0.44, 13.607], [0.034, 3.964, 6.289], [1.254, 1.449, 9.486], [8.812, 2.132, 14.612], [3.249, 5.728, 5.535], [6.077, 6.374, 8.143], [7.47, 6.648, 5.315], [9.648, 6.396, 9.347], [10.273, 0.911, 9.906], [3.808, 7.034, 6.299], [5.213, 3.065, 10.751], [9.363, 1.778, 10.946], [5.039, 7.69, 5.47], [3.943, 2.844, 13.395], [9.776, 7.341, 16.237], [7.005, 3.342, 16.067], [4.227, 2.442, 11.862], [6.763, 5.668, 11.154], [6.71, 7.757, 7.576], [0.316, 5.029, 7.48], [6.239, 0.294, 9.572], [3.975, 9.179, 10.902], [4.504, 6.445, 7.673], [2.979, 3.756, 7.376], [7.507, 0.039, 10.526], [3.049, 0.014, 10.78], [0.39, 7.397, 11.353], [4.164, 3.02, 8.2], [9.358, 6.862, 10.86], [8.376, 5.66, 11.365], [4.05, 3.232, 5.052], [1.711, 5.966, 9.604], [5.555, 2.891, 5.637], [8.102, 1.016, 11.676], [9.461, 0.794, 8.483], [3.743, 1.508, 8.608], [9.966, 0.881, 6.953], [5.192, 9.572, 9.881], [0.534, 10.145, 6.641], [2.902, 4.169, 5.785], [2.411, 9.718, 8.38], [6.113, 6.626, 12.253], [6.595, 4.036, 5.125], [3.337, 6.308, 18.451], [0.008, 2.388, 6.677], [6.22, 4.171, 11.331], [4.525, 8.754, 12.362], [6.285, 6.26, 9.723], [3.014, 7.93, 10.498], [0.559, 6.25, 8.491], [9.084, 4.483, 5.723], [5.215, 7.529, 13.201], [1.488, 8.949, 7.295], [4.401, 3.837, 9.57], [8.576, 0.774, 6.143], [6.12, 1.372, 5.462], [6.996, 5.216, 7.424], [7.029, 0.372, 6.398], [1.922, 6.841, 10.978], [2.605, 8.134, 6.409], [6.599, 0.377, 8.022], [6.583, 7.89, 5.951], [1.695, 2.158, 20.573], [6.441, 4.424, 18.755], [6.495, 5.55, 25.94], [1.576, 0.302, 24.134], [4.162, 4.019, 21.832], [2.687, 9.049, 24.416], [0.798, 5.517, 17.782], [9.352, 3.8, 23.935], [3.1, 0.369, 20.217], [3.944, 7.334, 21.748], [4.797, 0.54, 16.742], [9.722, 3.845, 21.777], [4.052, 2.052, 25.904], [1.535, 9.183, 19.754], [0.1, 0.298, 25.521], [4.106, 0.302, 23.94], [9.301, 2.051, 25.895], [2.69, 2.051, 24.425], [7.937, 5.549, 24.412], [9.3, 5.554, 25.891], [6.496, 9.045, 25.94], [3.159, 2.071, 22.198], [1.244, 2.05, 25.948], [5.351, 0.296, 25.525], [4.103, 3.799, 23.941], [0.12, 8.908, 21.341], [8.437, 5.658, 17.894], [6.822, 3.797, 24.133], [6.785, 9.026, 20.655], [5.35, 7.297, 25.518], [10.398, 6.7, 19.822], [5.35, 3.798, 25.526], [7.938, 2.049, 24.418], [5.28, 5.781, 21.573], [2.935, 5.578, 22.343], [1.573, 3.8, 24.134], [2.722, 4.59, 15.917], [2.871, 9.124, 22.306], [9.35, 7.298, 23.929], [6.823, 0.298, 24.131], [0.359, 2.034, 22.054], [0.558, 0.513, 20.014], [7.051, 2.05, 20.42], [0.098, 3.799, 25.523], [1.783, 5.552, 19.634], [2.687, 5.551, 24.418], [1.242, 5.552, 25.942], [9.354, 0.303, 23.933], [0.19, 5.572, 22.019], [4.101, 7.297, 23.934], [6.495, 2.046, 25.944], [4.197, 0.133, 21.966], [8.28, 1.94, 22.153], [7.732, 1.89, 18.355], [9.635, 0.25, 21.703], [6.029, 3.464, 21.395], [1.235, 2.333, 15.704], [6.155, 0.606, 14.646], [9.49, 0.379, 16.783], [0.098, 7.299, 25.515], [8.208, 9.123, 22.25], [1.569, 7.3, 24.123], [4.053, 9.047, 25.89], [7.937, 9.048, 24.41], [6.928, 5.284, 20.546], [5.996, 0.54, 21.305], [6.821, 7.299, 24.123], [1.244, 9.046, 25.94], [9.519, 7.166, 21.753], [9.302, 9.05, 25.886], [4.051, 5.552, 25.896], [5.168, 2.027, 19.321], [1.298, 10.248, 15.902], [7.848, 3.751, 17.655], [6.852, 2.229, 14.393], [8.682, 8.164, 11.56], [10.004, 9.304, 12.438], [7.192, 2.054, 12.485], [0.571, 5.194, 14.723], [10.295, 1.202, 15.203], [8.092, 10.439, 17.995], [2.96, 0.759, 15.908], [2.318, 7.395, 20.485], [7.788, 7.184, 20.517], [0.154, 8.451, 14.028], [3.411, 1.63, 14.321], [0.572, 3.749, 20.107], [3.357, 9.083, 18.549], [9.592, 7.068, 18.139], [6.148, 10.067, 18.857], [0.762, 8.486, 17.972], [8.601, 8.653, 18.512], [3.014, 3.897, 20.191], [8.39, 3.762, 20.202], [3.67, 9.607, 15.197], [5.357, 8.826, 22.037], [4.391, 0.56, 18.654], [4.248, 6.54, 14.045], [7.174, 9.791, 16.53], [2.778, 1.345, 17.755], [0.859, 4.297, 16.289], [8.295, 0.154, 20.121], [5.345, 3.338, 14.033], [0.812, 8.339, 15.852], [8.525, 10.387, 12.788], [9.673, 3.502, 16.938], [8.164, 5.397, 22.265], [2.245, 6.218, 12.403], [2.582, 5.642, 14.252], [5.501, 9.306, 15.738], [5.9, 1.815, 10.019], [6.132, 8.277, 14.311], [2.836, 3.976, 13.384], [5.087, 7.987, 17.054]]}, "structure_after_r2SCAN": {"cell_angstrom": [10.5, 10.5, 31.0], "elements": "O O Si O O O O Si Si O O Si O O O Si O O Si Si Si O O Si O O O Si O O Si Si O O O O O Si Si O O O Si Si O O Si O O Si O O O O O O O O O Si O Si Si O O O O Si Si O O Si Hf O O O Hf Hf O O O Hf O Hf O Hf Hf O O Hf Hf O O O O Hf O O O O Hf Hf O Hf Hf O O O O O O O O O Hf Hf Hf Hf O O O O O Hf O O Hf O O O O Hf O O O Hf Hf O O O Hf O O O O Ta Ta O Ta O O Ta Ta Ta O O O O O O Ta O O O O O O O Ta O O O Ta O O Ta O O O O Ta Ta O O O O", "tags": "100010111010110001101101111100110011101101010001000101011110010100001000112212121111212222222122211212122112112211121222122111111112122211221221111111111111111111111111111111111111111111", "positions_angstrom": [[0.161, 10.034, 10.732], [0.514, 7.755, 7.85], [7.578, 5.099, 5.889], [5.448, 2.96, 7.243], [2.355, 7.24, 15.449], [6.96, 9.418, 5.672], [5.606, 7.508, 19.692], [4.603, 7.529, 18.381], [2.624, 0.561, 9.299], [1.35, 4.02, 5.305], [0.482, 0.459, 13.509], [0.034, 3.964, 6.289], [1.277, 1.46, 9.455], [9.087, 2.183, 14.549], [3.249, 5.728, 5.535], [6.077, 6.374, 8.143], [7.47, 6.648, 5.315], [9.675, 6.408, 9.373], [10.313, 0.899, 9.882], [3.808, 7.034, 6.299], [5.301, 3.068, 10.733], [9.435, 1.779, 10.923], [5.039, 7.69, 5.47], [4.206, 2.857, 13.422], [10.021, 7.31, 16.242], [7.299, 3.352, 16.081], [4.42, 2.391, 11.896], [6.833, 5.686, 11.132], [6.71, 7.757, 7.576], [0.316, 5.029, 7.48], [6.295, 0.304, 9.582], [4.018, 9.198, 10.897], [4.504, 6.445, 7.673], [2.979, 3.756, 7.376], [7.549, 0.034, 10.554], [3.071, 0.018, 10.774], [0.477, 7.361, 11.373], [4.164, 3.02, 8.2], [9.429, 6.875, 10.895], [8.44, 5.676, 11.391], [4.05, 3.232, 5.052], [1.744, 5.973, 9.573], [5.555, 2.891, 5.637], [8.192, 1.016, 11.674], [9.461, 0.794, 8.483], [3.743, 1.508, 8.608], [9.966, 0.881, 6.953], [5.232, 9.599, 9.882], [0.534, 10.145, 6.641], [2.902, 4.169, 5.785], [2.411, 9.718, 8.38], [6.178, 6.677, 12.188], [6.595, 4.036, 5.125], [3.671, 6.21, 18.402], [0.008, 2.388, 6.677], [6.295, 4.19, 11.3], [4.575, 8.801, 12.361], [6.331, 6.266, 9.708], [3.073, 7.937, 10.49], [0.559, 6.25, 8.491], [9.084, 4.483, 5.723], [5.338, 7.599, 13.161], [1.488, 8.949, 7.295], [4.417, 3.818, 9.583], [8.576, 0.774, 6.143], [6.12, 1.372, 5.462], [6.996, 5.216, 7.424], [7.029, 0.372, 6.398], [2.001, 6.821, 10.955], [2.605, 8.134, 6.409], [6.599, 0.377, 8.022], [6.583, 7.89, 5.951], [2.077, 2.065, 20.492], [6.72, 4.361, 18.742], [6.923, 5.447, 25.877], [2.004, 0.199, 24.071], [4.554, 3.907, 21.771], [3.115, 8.946, 24.353], [1.082, 5.493, 17.765], [9.781, 3.698, 23.873], [3.44, 0.235, 20.197], [4.346, 7.222, 21.696], [5.093, 0.52, 16.741], [10.098, 3.737, 21.683], [4.481, 1.949, 25.842], [1.906, 9.074, 19.734], [0.529, 0.196, 25.458], [4.534, 0.2, 23.877], [9.73, 1.949, 25.833], [3.118, 1.949, 24.362], [8.365, 5.446, 24.35], [9.728, 5.452, 25.829], [6.925, 8.942, 25.878], [3.563, 1.971, 22.127], [1.672, 1.947, 25.885], [5.78, 0.194, 25.462], [4.532, 3.696, 23.878], [0.539, 8.837, 21.361], [8.758, 5.601, 17.955], [7.25, 3.695, 24.07], [7.2, 8.93, 20.592], [5.778, 7.194, 25.456], [10.833, 6.737, 19.781], [5.779, 3.695, 25.463], [8.367, 1.946, 24.355], [5.682, 5.681, 21.555], [3.339, 5.469, 22.282], [2.001, 3.697, 24.072], [2.959, 4.606, 15.883], [3.294, 9.018, 22.259], [9.779, 7.196, 23.866], [7.251, 0.196, 24.068], [0.763, 1.953, 21.986], [0.924, 0.405, 19.97], [7.402, 1.955, 20.392], [0.526, 3.697, 25.461], [2.143, 5.473, 19.615], [3.115, 5.449, 24.356], [1.671, 5.45, 25.879], [9.783, 0.201, 23.871], [0.608, 5.458, 21.883], [4.529, 7.194, 23.872], [6.924, 1.943, 25.882], [4.602, 0.034, 21.912], [8.689, 1.871, 22.089], [8.01, 1.811, 18.298], [10.032, 0.169, 21.643], [6.439, 3.392, 21.369], [1.509, 2.326, 15.681], [6.454, 0.638, 14.692], [9.759, 0.322, 16.673], [0.526, 7.196, 25.453], [8.611, 9.037, 22.182], [1.998, 7.197, 24.061], [4.481, 8.945, 25.828], [8.365, 8.946, 24.348], [7.3, 5.23, 20.498], [6.425, 0.44, 21.318], [7.249, 7.196, 24.06], [1.673, 8.944, 25.878], [9.941, 7.077, 21.709], [9.73, 8.948, 25.823], [4.48, 5.45, 25.833], [5.464, 1.915, 19.369], [1.554, 10.267, 15.789], [8.145, 3.702, 17.679], [7.114, 2.265, 14.403], [8.778, 8.191, 11.577], [10.127, 9.33, 12.441], [7.326, 2.084, 12.475], [0.789, 5.172, 14.706], [10.556, 1.222, 15.134], [8.407, 10.383, 17.949], [3.224, 0.748, 15.922], [2.715, 7.294, 20.461], [8.231, 7.096, 20.465], [0.284, 8.479, 14.022], [3.697, 1.644, 14.36], [0.926, 3.633, 20.003], [3.757, 8.966, 18.566], [9.916, 7.016, 18.135], [6.484, 9.995, 18.841], [1.098, 8.475, 17.908], [8.916, 8.609, 18.493], [3.376, 3.816, 20.143], [8.746, 3.666, 20.094], [3.931, 9.589, 15.241], [5.753, 8.719, 21.928], [4.719, 0.453, 18.639], [4.409, 6.602, 14.029], [7.464, 9.702, 16.513], [3.043, 1.244, 17.794], [1.114, 4.281, 16.269], [8.677, 0.1, 20.054], [5.596, 3.377, 14.053], [1.023, 8.361, 15.829], [8.659, 10.414, 12.798], [9.965, 3.436, 16.934], [8.587, 5.295, 22.193], [2.391, 6.177, 12.354], [2.776, 5.65, 14.213], [5.781, 9.284, 15.72], [5.993, 1.846, 9.97], [6.331, 8.342, 14.205], [3.101, 3.992, 13.366], [5.403, 7.891, 16.967]]}, "run_times": ["melt and quench of 2 cells with the learned potential PET-MAD, 64 runs (186 atoms): 2,757 to 5,511 s each on 4 vCPUs (AMD EPYC, Intel Xeon).", "r²SCAN relaxation, 128 runs (186 atoms): 140 to 1,916 s each on 16 vCPUs (AMD EPYC, Intel Xeon).", "HSE06 single point, 4 runs (186 atoms): 699 to 1,373 s each on 16 vCPUs (AMD EPYC, Intel Xeon)."]}